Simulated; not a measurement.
{"formula": "Na2InCrF8", "space_group": "Cmmm", "property": "refractive index and optical absorption", "method": {"name": "r²SCAN+U by independent particles, moved to HSE06's gap, without excitons, local fields, phonons or spin–orbit coupling", "program": "dft", "known_error": "We have no test on magnets, and in our tests on 54 other crystals with direct gaps over 1.2 eV, it missed the refractive index measured below the gap by 3% on average."}, "notes": ["In a magnet one shift for all transitions is crude, and those within an ion's own shell, which colour many such crystals, are missing.", "Spin–orbit coupling, which is left out, may change the gap and this spectrum.", "The onsets share the error of HSE06's gap. In our tests on 44 magnetic insulators of 3d metals, HSE06 missed the measured gap, mostly an edge of absorption, by 0.7 eV on average, and was usually too wide.", "Coordinates of k are in the reciprocal axes of the conventional cell.", "The remaining notes are on the crystal's structure and ground state.", "In our tests on five chlorides and bromides, the gap in r²SCAN with a U was up to 1.5 eV too narrow. We have tested no fluoride, whose gap may be several eV too narrow.", "r²SCAN+U can choose the wrong magnetic order, or give one to a crystal that really has none."], "caution": "The crystal's structure or ground state is in some doubt; see the notes after the results.", "values": {"refractive_index_at_long_wavelengths": 1.44, "electronic_permittivity": 2.08, "refractive_index_at_589_nm": 1.45, "refractive_index_at_589_nm_by_polarisation": {"along a": 1.47, "along b": 1.42, "along c": 1.47}, "birefringence_at_long_wavelengths": 0.051, "birefringence_at_589_nm": 0.054, "abbe_number": 73, "onset_of_direct_absorption_at_1_per_μm_eV": 7.42, "onset_above_band_gap_eV": 2.18, "onset_of_direct_absorption_at_10_per_μm_eV": 7.81, "direct_absorption_at_589_nm_per_μm": 0, "efficiency_of_an_ideal_solar_cell_0.5_μm_thick_by_direct_absorption_percent": 0.0}, "structure": {"cell": {"a": 6.939, "b": 7.164, "c": 6.45}, "sites": [["Na", "4k", 0, 0, 0.2608], ["In", "2b", 0.5, 0, 0], ["Cr", "2c", 0.5, 0, 0.5], ["F", "4g", 0.2107, 0, 0], ["F", "4h", 0.2301, 0, 0.5], ["F", "8n", 0, 0.3228, 0.2691]], "relaxed_in": "r²SCAN+U (U = 1 eV on Cr)", "starting_structure": "a calculated one from the Alexandria database"}, "ground_state": {"method": "r²SCAN+U", "program": "dft", "energy_above_hull_meV_per_atom": 27, "magnetic_order": "ferromagnetic", "kind_of_order_is_decided_in_this_method": false}, "notes_on_the_results": {"notes": ["Every transition is moved up by 1.79 eV, which makes the least direct gap 5.34 eV, as in HSE06. The band gap in HSE06 is 5.24 eV, and without a phonon or the flip of a spin nothing is absorbed between the two.", "The transition across r²SCAN+U's least direct gap, at a point near k = (0, 0.55, 0.5), is forbidden or nearly so: its Kane energy 2|p|²/m is under 0.01 eV. No transition at that point up to 3.0 eV higher has a mean Kane energy of 1 eV.", "Direct absorption that is under 1 per μm, but can still matter in a thick piece, begins at the least direct gap of 5.34 eV.", "Some polarisation reaches 1 per μm at 6.65 eV, and at 7.89 eV all of them do, a spread of 1.24 eV. By axis, it is first reached at 7.89 eV along a, 7.66 eV along b and 6.65 eV along c. In between, the strongest absorption falls back to 0.60 per μm, at 6.99 eV.", "Up to 12 eV, the mean ε₂, smoothed by 0.1 eV, has 5 peaks, of which the lowest in energy and the most prominent are 0.37 at 7.9 eV, 2.6 at 9.0 eV, 2.0 at 10.4 eV and 1.4 at 11.2 eV.", "The remaining notes are on the crystal's structure and ground state.", "The magnetic order is undecided, since the lowest states are too close to rank with confidence.", "The gap depends on the order: in r²SCAN+U and on the same k-points, another state, with opposed spins and no net moment, has a gap that is 0.10 eV wider."]}, "run_times": {"this_property": ["HSE06 single point with band energies (12 atoms, 32 k-points, bands at 2 k-points, spin-polarised): 29 s on 16 vCPUs (Intel Xeon).", "r²SCAN+U single point with independent-particle optics (12 atoms, 256 k-points, 93 bands, k·p interpolation between the k-points, spin-polarised): 2.0 min on 4 vCPUs (Intel Xeon).", "r²SCAN+U single point with independent-particle optics (12 atoms, 256 k-points, 1 k-point for the optics, 26 empty bands, spin-polarised): 81 s on 4 vCPUs (Intel Xeon).", "Together these used 21 vCPU-minutes."]}}